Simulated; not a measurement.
{"formula": "CsCaI2Cl", "space_group": "P4/mmm", "property": "spin–orbit splittings at the band edges", "method": {"name": "r²SCAN with spin–orbit coupling", "program": "dft", "known_error": "In our tests on 11 semiconductors with no atom heavier than tellurium, r²SCAN's split-off energies were typically 5% under the measured ones (in Carrier and Wei, arXiv:cond-mat/0403409), while its gaps are usually too narrow, and its spin splittings have had only one test against measurement (Sakano et al., arXiv:1205.3005)."}, "notes": ["The bands, and so the gap, were made self-consistent with spin–orbit coupling, with no atom moved.", "The crystal has an inversion, which with time reversal keeps every level twofold, so no band's spins are split.", "The remaining notes are on the crystal's structure and ground state.", "The gap of a halide in r²SCAN+rVV10 is typically 25 to 35% too narrow, by our tests.", "With spin–orbit coupling a gap in r²SCAN+rVV10 is usually too narrow, so it needn't be nearer the real one than the gap without."], "structure": {"cell": {"a": 6.184, "c": 5.299}, "sites": [["Cs", "1a", 0, 0, 0], ["Ca", "1d", 0.5, 0.5, 0.5], ["I", "2e", 0, 0.5, 0.5], ["Cl", "1c", 0.5, 0.5, 0]], "relaxed_in": "r²SCAN+rVV10", "starting_structure": "a calculated one, made by putting other elements into a structure from the Materials Project or the Crystallography Open Database and relaxing it with the learned potential PET-OMat"}, "values": {"r²SCAN_gap_without_the_coupling_eV": 4.36, "r²SCAN_gap_with_the_coupling_eV": 4.19, "valence_top_at": "A", "conduction_bottom_at": "Γ", "valence_spin_splitting_meV": 0, "valence_spin_splitting_coefficient_α_eV_Å": 0, "conduction_spin_splitting_meV": 0, "conduction_spin_splitting_coefficient_α_eV_Å": 0}, "ground_state": {"method": "r²SCAN+rVV10", "program": "dft", "energy_above_hull_meV_per_atom": 28, "magnetic_order": "none"}, "notes_on_the_results": {"notes": ["Without the coupling, neither edge is a threefold level that lies clear of the other bands, so no split-off energy is given.", "The remaining notes are on the crystal's structure and ground state.", "The crystal's relaxation began in space group I4/mcm with 10 atoms in the primitive cell, and ended within 0.03 Å of the higher symmetry of space group P4/mmm."]}, "run_times": {"this_property": ["r²SCAN single point, 2 runs (5 atoms): 9 s (48 k-points) and 12 s (180 k-points) on 4 vCPUs (Intel Xeon).", "r²SCAN single point with band energies, 2 runs (5 atoms, 48 k-points): 9 s (bands at 6 k-points) and 19 s (bands at 55 k-points) on 4 vCPUs (Intel Xeon).", "r²SCAN+SOC single point with band energies (5 atoms, 48 k-points, with a search for the band edges over many further k-points): 4 s on 16 vCPUs (AMD EPYC).", "Together these used 4.3 vCPU-minutes."]}}